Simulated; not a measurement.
{"formula": "La3ScTe4", "space_group": "Cmmm", "property": "electric field gradients and quadrupole couplings", "method": {"name": "r²SCAN+rVV10", "program": "dft", "known_error": "In our tests on 74 crystals, 83 quadrupole couplings of various elements lay typically 10% from the measured ones, and within 25% four times in five, though small ones can be far off."}, "notes": ["The gradients are for atoms at rest. Vzz is the tensor's principal value of largest size. A coupling is the size of eQVzz/h, for the isotope's tabulated quadrupole moment Q (Stone, IAEA, INDC(NDS)-0833, 2021). A site's number counts its element's sites in the structure's order.", "Spin–orbit coupling is left out, which can move the gradients at and beside Te. In our tests it moved some heavy elements' by next to nothing, and Bi's in Bi₂Se₃ by over half."], "caution": "Some of these results are doubtful; see the notes after them.", "structure": {"cell": {"a": 8.985, "b": 12.658, "c": 4.452}, "sites": [["La", "2a", 0, 0, 0], ["La", "4f", 0.25, 0.25, 0.5], ["Sc", "2b", 0.5, 0, 0], ["Te", "4h", 0.2712, 0, 0.5], ["Te", "4i", 0, 0.261, 0]], "relaxed_in": "r²SCAN+rVV10", "starting_structure": "a calculated one from the Alexandria database"}, "values": {"sites": {"La1": {"Vzz_1e21_V_per_m2": -0.29, "asymmetry": 0.36, "isotope": "139La", "quadrupole_coupling_size_MHz": 1.45, "highest_NQR_line_MHz": 0.307}, "La2": {"Vzz_1e21_V_per_m2": 0.84, "asymmetry": 0.95, "isotope": "139La", "quadrupole_coupling_size_MHz": 4.21, "highest_NQR_line_MHz": 0.814}, "Sc": {"Vzz_1e21_V_per_m2": -0.12, "asymmetry": 0.16, "Vzz_axis": "along b (towards a neighbouring Te)", "isotope": "45Sc", "quadrupole_coupling_size_MHz": 0.629, "highest_NQR_line_MHz": 0.134}, "Te1": {"Vzz_1e21_V_per_m2": -8.7, "asymmetry": 0.14}, "Te2": {"Vzz_1e21_V_per_m2": 8.62, "asymmetry": 0.08}}}, "ground_state": {"method": "r²SCAN+rVV10", "program": "dft", "energy_above_hull_meV_per_atom": 56, "magnetic_order": "none"}, "notes_on_the_results": {"notes": ["At Sc, a coarser mesh of k-points changes the gradient by 16%.", "At La1, La2, Te1 and Te2, a coarser mesh of k-points may change the gradient by up to a quarter, or by 0.04 × 10²¹ V/m² where it is small.", "Where the asymmetry is near 1, Vzz's sign and axis say little."]}, "run_times": {"this_property": ["r²SCAN+rVV10 single point with electric field gradients, 2 runs (8 atoms): 20 s (686 k-points) and 32 s (1,458 k-points) on 16 vCPUs (AMD EPYC)."]}}